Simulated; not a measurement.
{"material": "amorphous SiO₂/largely crystalline HfO₂ with an oxide layer of Ti, at 10.9×10¹⁴ cations/cm²", "family": "thinner and thicker dipole layers between amorphous silica and largely crystalline hafnia", "design": {"dopant": "Ti", "codopant": null, "share": 50, "cations": 12}, "added_cations_1e14_per_cm2": {"Ti": 10.88}, "method": "Learned potentials made this structure. NEP89 quenched the two films, and PET-MAD relaxed them, and then, with every mass set to 25 u, melted the middle of the stack at 5000 K, held it at 3200 K for 4.5 ps, cooled it to 1400 K in 9 ps and then to 100 K, and relaxed it. r²SCAN at 500 eV (PAW, Γ point, dipole correction) then relaxed it for up to 12 steps, towards 0.12 eV/Å. Atoms tagged 0 stayed where the potentials put them, and those tagged 2 moved as one body. The undoped stacks' and crystalline oxides' values were calculated beforehand in the DFT code, with the same PAW files. A threshold shift is the vacuum step of a blank, which is the same stack with a layer of HfO₂, less this stack's. The blank's layer has as many cations as this one. What HSE06 adds to the blank is taken from a blank with eight. No cell was tested for whether bonds still join the silica to the hafnia.", "check_against_measurements": "At this dose the method failed its check. With La, Al and Y, mean shifts from the blank were 0.37 V off, where predicting no shift gives 0.29, though the three came out in the measured order. From the stack with no layer, which wasn't the check's zero, they were 0.20 V off. The measured values were interpolated or scaled from other doses, and the other elements and quantities are unchecked at this one. Measured with Ti alone, in other stacks: about +0.25 V for 1 nm of its oxide (Maeng et al., Applied Physics Letters 96, 082905, 2010).", "limits": "There is no silicon channel, gate metal or fixed charge, and the layer was put at the interface by hand. The potentials have no explicit long-range electrostatics. PET-MAD's energies favour large dipoles more than r²SCAN's do, so it probably exaggerates differences between layers. The slab's free faces can set its gap. The melt's height is fixed by an assumed volume for each oxide, which the added thickness mostly repeats.", "note": "This is one small glass. Its step scatters from glass to glass by 0.6 to 1.2 V, depending on the layer, so only the mean of many is a prediction. A state's shares are as the DFT code divides it among the atoms, and another division would give other shares.", "zero_of_the_shifts": "The blank only adds HfO₂ to HfO₂, which should shift nothing, yet its vacuum step lies 0.41 ± 0.05 V from that of the stack with no layer, for an unknown cause. So the zero of these shifts is unsure by about that much, and those from the blank were mostly more negative than the measured ones. This layer's mean shift is negative from the blank and positive from the stack with no layer, so the calculation doesn't show which way it moves a threshold.", "threshold_shift_of_all_cells_V": {"mean": -0.198, "standard_error": 0.073, "cells": 126, "mean_from_the_stack_with_no_layer": 0.211}, "r2SCAN": {"vacuum_step_hafnia_less_silica_eV": -1.777, "slab_gap_eV": 3.059, "highest_filled_state_shares": {"Si": 0.03, "O": 0.95, "Hf": 0.0, "Ti": 0.02}, "lowest_empty_state_shares": {"Si": 0.0, "O": 0.19, "Hf": 0.02, "Ti": 0.79}, "threshold_shift_V": 0.023, "largest_force_left_eV_per_angstrom": 0.096, "dopants": {"Ti": {"effective_coordination_number": 4.79, "oxygen_bond_angstrom": 1.892, "share_of_its_oxygens_on_Si": 0.12, "share_of_its_oxygens_on_Hf": 0.71}}, "Si_O_Si_bridges": 45, "oxygens_on_one_Si": 6, "O_O_bonds": 0}, "structure_from_the_learned_potentials": {"cell_angstrom": [10.5, 10.5, 30.0], "elements": "Si O O O O O O O O O Si O Si O O Si Si Si O O O O Si O O O O O Si O O Si O O O Si Si O O O O O O O O Si O Si O O Si Si Si O Si Si Si Si O O Si O O Si O O O Si O O Si O O O Hf Hf Hf O O Hf Hf O O O O Hf O O O Hf O O Hf O O O Hf O O Hf Hf Hf O Hf O O O O Hf O Hf O O O Hf Hf O O O O Hf O Hf O Hf O O O O Hf O O O O O O O Hf O O O O Hf Hf Ti O O O O O Ti O Ti Ti O Ti O O O Ti Ti O Ti O O O O O O Ti Ti O O O O Ti O O O Ti", "tags": "101111111000101100001001001001001111110001001000101111111000110011000111211211111111222211121212121221211221222221112122212122121222112111211222111111111111111111111111111111111111", "positions_angstrom": [[7.809, 4.175, 10.514], [1.604, 3.578, 8.594], [9.185, 1.337, 9.779], [0.654, 2.615, 10.772], [8.086, 5.304, 11.66], [8.038, 9.625, 9.741], [3.993, 0.051, 15.992], [6.37, 4.621, 9.794], [5.594, 9.568, 10.622], [5.848, 6.997, 8.957], [1.526, 3.075, 7.061], [8.261, 9.441, 5.33], [6.609, 2.554, 12.693], [1.726, 1.472, 6.996], [9.976, 7.105, 11.777], [0.858, 6.783, 10.986], [8.939, 3.014, 5.976], [4.393, 4.19, 7.003], [9.164, 0.213, 7.453], [5.529, 4.785, 5.945], [3.886, 1.036, 10.466], [5.599, 0.946, 6.159], [9.341, 0.075, 5.836], [0.337, 7.608, 15.533], [7.541, 5.536, 7.515], [2.897, 3.779, 6.398], [4.098, 3.52, 15.072], [0.413, 10.182, 5.574], [8.28, 0.438, 8.774], [2.104, 7.035, 11.966], [4.138, 5.215, 8.236], [7.196, 8.347, 5.962], [0.893, 5.263, 10.446], [7.381, 7.887, 11.648], [0.885, 10.5, 10.07], [10.476, 1.139, 10.753], [1.571, 9.214, 9.406], [1.052, 2.438, 14.314], [1.435, 9.415, 7.814], [3.192, 10.084, 5.926], [8.231, 4.339, 5.273], [10.41, 0.708, 12.319], [5.116, 2.912, 7.699], [6.744, 0.899, 8.489], [8.506, 6.773, 9.596], [7.1, 5.345, 5.955], [7.702, 2.66, 7.0], [7.386, 6.855, 8.458], [3.083, 9.094, 9.977], [7.171, 6.848, 5.275], [0.412, 3.878, 9.79], [5.107, 5.669, 9.53], [3.858, 1.492, 12.036], [9.228, 4.013, 9.634], [4.334, 10.103, 9.781], [8.489, 6.807, 11.227], [7.143, 9.412, 11.096], [1.708, 10.411, 6.557], [7.702, 8.119, 7.492], [9.097, 1.572, 5.185], [4.236, 3.959, 13.484], [4.622, 5.259, 17.205], [4.488, 10.1, 8.155], [6.295, 1.896, 7.297], [0.884, 7.802, 9.735], [2.767, 0.606, 12.884], [5.653, 8.899, 5.98], [4.717, 10.113, 6.546], [10.487, 3.394, 6.487], [3.453, 3.044, 12.384], [3.644, 6.683, 12.312], [4.351, 6.109, 10.913], [4.666, 5.941, 24.815], [1.167, 5.993, 21.172], [5.048, 5.683, 19.363], [6.105, 9.444, 23.288], [10.281, 2.444, 19.395], [1.244, 10.377, 15.369], [8.871, 4.018, 18.945], [7.713, 0.7, 20.682], [2.652, 7.517, 20.662], [6.165, 0.818, 19.142], [6.353, 2.402, 21.149], [6.446, 5.99, 20.984], [2.224, 5.943, 24.764], [0.855, 2.443, 23.283], [9.917, 9.443, 24.815], [4.99, 0.694, 22.997], [3.693, 5.77, 20.929], [2.284, 0.228, 17.164], [7.016, 8.355, 19.221], [10.239, 7.693, 23.0], [5.145, 9.386, 19.557], [4.991, 7.692, 23.002], [3.626, 9.365, 20.984], [10.24, 4.194, 22.999], [4.609, 8.633, 15.041], [2.224, 2.444, 24.756], [5.642, 9.295, 17.42], [8.771, 4.192, 24.392], [6.108, 2.443, 23.293], [7.734, 4.176, 20.672], [9.917, 5.943, 24.815], [8.077, 7.72, 20.781], [9.771, 7.831, 19.535], [4.99, 4.192, 23.001], [2.266, 0.691, 22.801], [6.853, 6.254, 17.958], [0.856, 5.944, 23.289], [2.225, 9.447, 24.762], [3.518, 4.191, 24.389], [7.476, 2.446, 24.771], [7.518, 4.189, 22.808], [6.336, 9.588, 21.214], [2.418, 4.092, 20.694], [1.592, 6.769, 16.845], [7.518, 0.698, 22.808], [8.889, 2.443, 20.913], [7.517, 7.693, 22.807], [4.666, 9.442, 24.812], [3.518, 0.691, 24.387], [2.083, 4.793, 16.48], [6.105, 5.942, 23.291], [1.091, 9.428, 20.913], [3.52, 7.691, 24.39], [7.475, 9.446, 24.762], [8.934, 9.564, 21.032], [2.268, 4.195, 22.803], [3.722, 4.038, 19.088], [8.77, 7.692, 24.391], [9.919, 2.442, 24.812], [10.239, 0.692, 22.997], [1.68, 6.959, 18.911], [0.925, 4.218, 19.372], [4.666, 2.44, 24.815], [4.898, 2.393, 17.58], [1.143, 2.373, 21.13], [2.485, 0.58, 20.631], [7.476, 5.944, 24.764], [3.707, 2.245, 20.735], [9.009, 5.842, 20.778], [2.268, 7.693, 22.806], [0.855, 9.443, 23.287], [8.771, 0.692, 24.392], [10.477, 5.961, 19.514], [6.239, 3.985, 19.3], [7.401, 2.82, 11.298], [0.678, 9.372, 17.678], [7.618, 2.039, 13.814], [6.191, 9.64, 14.498], [5.143, 2.495, 19.545], [3.096, 7.871, 16.254], [10.307, 9.634, 19.505], [7.054, 8.109, 17.348], [7.609, 10.359, 12.292], [6.212, 5.564, 16.406], [6.968, 0.966, 16.107], [4.295, 7.572, 19.271], [3.664, 5.449, 13.384], [9.125, 4.414, 17.044], [3.644, 3.615, 16.836], [4.228, 7.906, 13.215], [10.191, 9.187, 15.958], [9.256, 10.106, 14.669], [1.185, 0.872, 19.065], [9.164, 0.62, 19.147], [10.133, 4.561, 15.509], [5.829, 3.926, 13.159], [5.403, 1.438, 12.546], [5.58, 0.687, 16.982], [7.609, 0.214, 14.126], [10.189, 2.784, 17.236], [2.29, 2.242, 16.883], [3.599, 0.116, 18.791], [10.124, 5.938, 17.678], [1.12, 0.777, 13.688], [7.513, 4.352, 16.19], [8.608, 8.735, 16.908], [6.11, 7.26, 15.714], [0.884, 3.35, 15.876]]}, "structure_after_r2SCAN": {"cell_angstrom": [10.5, 10.5, 30.0], "elements": "Si O O O O O O O O O Si O Si O O Si Si Si O O O O Si O O O O O Si O O Si O O O Si Si O O O O O O O O Si O Si O O Si Si Si O Si Si Si Si O O Si O O Si O O O Si O O Si O O O Hf Hf Hf O O Hf Hf O O O O Hf O O O Hf O O Hf O O O Hf O O Hf Hf Hf O Hf O O O O Hf O Hf O O O Hf Hf O O O O Hf O Hf O Hf O O O O Hf O O O O O O O Hf O O O O Hf Hf Ti O O O O O Ti O Ti Ti O Ti O O O Ti Ti O Ti O O O O O O Ti Ti O O O O Ti O O O Ti", "tags": "101111111000101100001001001001001111110001001000101111111000110011000111211211111111222211121212121221211221222221112122212122121222112111211222111111111111111111111111111111111111", "positions_angstrom": [[7.829, 4.161, 10.466], [1.604, 3.578, 8.594], [9.196, 1.346, 9.745], [0.635, 2.632, 10.782], [8.095, 5.265, 11.639], [8.052, 9.618, 9.734], [3.868, -0.317, 15.656], [6.392, 4.611, 9.757], [5.582, 9.47, 10.587], [5.848, 6.997, 8.957], [1.526, 3.075, 7.061], [8.261, 9.441, 5.33], [6.64, 2.531, 12.615], [1.726, 1.472, 6.996], [9.967, 7.077, 11.798], [0.837, 6.783, 10.98], [8.939, 3.014, 5.976], [4.393, 4.19, 7.003], [9.164, 0.213, 7.453], [5.529, 4.785, 5.945], [3.969, 1.025, 10.308], [5.599, 0.946, 6.159], [9.341, 0.075, 5.836], [0.382, 7.27, 15.053], [7.541, 5.536, 7.515], [2.897, 3.779, 6.398], [4.048, 3.184, 14.749], [0.413, 10.182, 5.574], [8.28, 0.438, 8.774], [2.098, 6.993, 11.949], [4.138, 5.215, 8.236], [7.196, 8.347, 5.962], [0.88, 5.28, 10.409], [7.384, 7.854, 11.642], [0.974, 10.578, 9.998], [10.495, 1.145, 10.687], [1.578, 9.222, 9.398], [1.206, 2.27, 13.969], [1.435, 9.415, 7.814], [3.192, 10.084, 5.926], [8.231, 4.339, 5.273], [10.37, 0.588, 12.206], [5.116, 2.912, 7.699], [6.744, 0.899, 8.489], [8.508, 6.764, 9.595], [7.1, 5.345, 5.955], [7.702, 2.66, 7.0], [7.386, 6.855, 8.458], [3.082, 9.051, 9.972], [7.171, 6.848, 5.275], [0.415, 3.882, 9.774], [5.124, 5.643, 9.493], [3.913, 1.47, 11.86], [9.24, 4.012, 9.587], [4.344, 10.038, 9.749], [8.491, 6.774, 11.225], [7.126, 9.359, 11.053], [1.708, 10.411, 6.557], [7.702, 8.119, 7.492], [9.097, 1.572, 5.185], [4.22, 3.865, 13.278], [4.686, 4.882, 16.749], [4.488, 10.1, 8.155], [6.295, 1.896, 7.297], [0.835, 7.852, 9.772], [2.861, 0.499, 12.642], [5.653, 8.899, 5.98], [4.717, 10.113, 6.546], [10.487, 3.394, 6.487], [3.484, 3.028, 12.096], [3.638, 6.6, 12.224], [4.327, 6.018, 10.854], [4.688, 5.488, 24.347], [1.197, 5.526, 20.717], [5.099, 5.261, 18.864], [6.127, 8.991, 22.82], [10.294, 2.017, 18.94], [1.164, 10.125, 15.036], [8.962, 3.73, 18.558], [7.73, 0.254, 20.209], [2.687, 7.058, 20.197], [6.194, 0.368, 18.714], [6.371, 1.965, 20.685], [6.478, 5.554, 20.494], [2.247, 5.49, 24.296], [0.877, 1.99, 22.815], [9.939, 8.989, 24.346], [5.012, 0.24, 22.529], [3.734, 5.308, 20.434], [2.259, -0.119, 16.802], [7.019, 7.924, 18.785], [10.261, 7.24, 22.532], [5.142, 8.974, 19.111], [5.014, 7.238, 22.533], [3.642, 8.913, 20.548], [10.263, 3.74, 22.531], [4.61, 8.391, 14.897], [2.247, 1.99, 24.288], [5.653, 8.912, 16.97], [8.793, 3.738, 23.924], [6.13, 1.989, 22.825], [7.745, 3.749, 20.218], [9.939, 5.489, 24.346], [8.096, 7.274, 20.331], [9.779, 7.365, 19.112], [5.013, 3.738, 22.532], [2.288, 0.237, 22.333], [6.884, 5.856, 17.456], [0.878, 5.49, 22.82], [2.247, 8.993, 24.293], [3.54, 3.737, 23.921], [7.498, 1.992, 24.302], [7.541, 3.735, 22.34], [6.356, 9.141, 20.757], [2.46, 3.648, 20.225], [1.564, 6.436, 16.45], [7.54, 0.245, 22.34], [8.896, 2.011, 20.425], [7.54, 7.239, 22.339], [4.688, 8.988, 24.344], [3.541, 0.238, 23.918], [2.101, 4.47, 16.148], [6.127, 5.488, 22.822], [1.108, 8.987, 20.463], [3.542, 7.238, 23.922], [7.497, 8.993, 24.293], [8.956, 9.123, 20.58], [2.29, 3.741, 22.334], [3.768, 3.595, 18.585], [8.792, 7.239, 23.923], [9.941, 1.988, 24.344], [10.261, 0.239, 22.528], [1.694, 6.514, 18.494], [0.976, 3.769, 18.906], [4.688, 1.987, 24.347], [4.954, 1.905, 17.087], [1.162, 1.939, 20.67], [2.497, 0.142, 20.188], [7.498, 5.49, 24.295], [3.73, 1.815, 20.254], [9.036, 5.407, 20.412], [2.29, 7.239, 22.338], [0.878, 8.99, 22.819], [8.793, 0.239, 23.923], [10.454, 5.465, 19.091], [6.277, 3.534, 18.816], [7.428, 2.791, 11.224], [0.75, 8.87, 17.257], [7.65, 2.016, 13.741], [6.071, 9.86, 14.602], [5.19, 2.025, 19.064], [3.141, 7.484, 15.91], [10.308, 9.172, 19.077], [7.104, 7.704, 16.933], [7.506, 10.329, 12.256], [6.215, 5.224, 15.856], [7.415, 0.769, 16.068], [4.331, 7.143, 18.808], [3.653, 5.365, 13.308], [9.106, 4.052, 16.605], [3.67, 3.2, 16.54], [4.315, 7.827, 13.022], [10.21, 8.81, 15.558], [9.187, 9.758, 14.378], [1.157, 0.431, 18.644], [9.173, 0.17, 18.687], [10.12, 4.236, 15.095], [5.846, 3.914, 13.069], [5.42, 1.442, 12.462], [5.814, 0.284, 16.378], [7.671, 0.188, 14.059], [10.161, 2.433, 16.815], [2.266, 1.917, 16.58], [3.586, -0.284, 18.416], [10.136, 5.562, 17.243], [1.221, 0.59, 13.428], [7.497, 3.997, 15.736], [8.689, 8.284, 16.566], [6.204, 6.988, 15.266], [0.922, 3.09, 15.546]]}, "run_times": ["melt and quench of 2 cells with the learned potential PET-MAD, 64 runs (180 atoms): 2,387 to 5,662 s each on 4 vCPUs (AMD EPYC, Intel Xeon).", "r²SCAN relaxation, 128 runs (180 atoms): 97 to 650 s each on 16 vCPUs (AMD EPYC, Intel Xeon).", "HSE06 single point, 4 runs (180 atoms): 464 to 600 s each on 16 vCPUs (AMD EPYC)."]}